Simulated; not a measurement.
{"fragment": "CHCHCH", "formula": "C3H3", "face": "IrSi(011)", "about": "Part of a network of reactions for the thermal atomic layer deposition of IrSi on itself. The slab was cut from the crystal at rev-vdW-DF2's lattice (a = 5.556, b = 3.295, c = 6.265 Å), and is 7.4 Å thick, with its lowest 50% of atoms held and Si outermost. In rev-vdW-DF2 it had the lowest surface energy, by only 1 to 3%, of 38 endings of 9 low-index faces that aren't polar, each in its smallest cell, at chemical potentials midway between those of the film's equilibria with its two neighbouring solids. In rev-vdW-DF2's tests of this slab with Cl, CO and an adatom, a finer k-mesh than the energies' moved an energy of adsorption by up to 0.03 eV (1.6%), and more held layers by 0.07 eV (4.1%), where the percentages are of those energies' mean size.", "method": "Plane-wave PAW DFT. rev-vdW-DF2 made the structures and vibrations, from starts that learned potentials proposed, and r²SCAN+rVV10, optB88-vdW and RPBE are single points on those structures. optB88-vdW is close kin to rev-vdW-DF2, so their agreement shows little, and RPBE has no dispersion, so it binds large fragments too weakly. A star marks what is adsorbed. Each fragment is alone in its cell on a clean face, where a film that grows is crowded and rough. Energies are electronic, with no zero-point energy unless they say so. The slab is Ir48Si48, with its lowest 48 atoms held, in a cell of 1.57 nm² by 25 Å, with a dipole correction. Its k-mesh is 2×2 shifted for structures and 2×2 shifted for energies, which are extrapolated from a Gaussian smearing of 0.2 eV. Each energy had a search for lower electronic states. rev-vdW-DF2's also tested for a magnet, and the other methods have spin only where it found one. Free molecules and solids were relaxed in rev-vdW-DF2 too, in cells and meshes of their own, and each method has one cutoff for them and the slab. Atoms count as bonded within 1.22 times the sum of their covalent radii plus 0.1 Å, and hollows of different stacking aren't told apart. Wavenumbers are with the slab held still, so by the reduced mass the stretch of a bond to one of its atoms is too low, by up to about half where that atom is much the lighter.", "search": "The learned potential PET-MAD relaxed 112 starts, which were made by docking it at random sites. It then tried 64 changes to the lowest. Another learned potential relaxed 144 more starts. DFT relaxed 4 of the proposed structures.", "known_errors": ["Against 9 binding energies of H, O and small molecules on Ru, Rh and Ir, derived from measurements, the mean absolute error was 0.33 eV (29% of the mean size) in rev-vdW-DF2, 0.49 (43%) in r²SCAN+rVV10, 0.33 (29%) in optB88-vdW and 0.29 (25%) in RPBE. In rev-vdW-DF2, all of them were too strong. RPBE's error is mostly that of NH₃ and two alkanes, which it binds too weakly or not at all. In rev-vdW-DF2, 7 differences between them of over 0.2 eV (0.61 on average) were 25% off, and 100% had the right sign. So rev-vdW-DF2 missed our pass mark (0.2 eV and 25%, with differences under 50% off and 85% right in sign). Trends between faces are barely tested. No measured case had a halogen, a precursor or a large ligand, or was on Mo or a compound.", "A random 75 early fragments were searched again, about three times as hard and from another seed. In rev-vdW-DF2 that found a state over 0.1 eV lower (3% of a mean formation energy) in 6 of them, by at most 0.8 eV. The larger ones among them had had about 50 to 65 starts on PET-MAD, where later ones have 112."], "first_starts_that_became_something_else_on_PET-MAD": {"cyclo[CHCHCH]*": 7, "CHCCH* + H*": 6}, "formation_energy_eV": {"reaction": "3 CH4(g) → CHCHCH* + 4.5 H2(g)", "rev-vdW-DF2": 2.91, "r²SCAN+rVV10": 3.04, "optB88-vdW": 2.97, "RPBE": 3.82, "range": "0.91 eV, 29% of their mean size (0.13 eV without RPBE)", "signs": "agree"}, "in_rev-vdW-DF2": {"bonded": "C to 1 Si; C to 1 Ir and 1 Si", "bonds_to_the_slab_Å": {"C1–Si(s)": [1.85], "C5–Si(s)": [1.88], "C5–Ir(s)": [2.19]}, "own_bonds_Å": {"C1–H2": 1.09, "C1–C3": 1.36, "C3–H4": 1.1, "C3–C5": 1.46, "C5–H6": 1.1}, "bader_charge_e": -1.41, "bader_charges_e": {"C1": -0.73, "H2": 0.04, "C3": -0.02, "H4": 0.03, "C5": -0.78, "H6": 0.04}, "work_function_eV": {"clean": 4.95, "with_it": 4.78}, "d_band_centre_of_the_bonded_atoms_when_clean_eV": -2.14, "largest_move_of_a_slab_atom_Å": 0.23, "poses_and_their_eV_above_it_on_the_structures_mesh": [["C to 1 Si; C to 1 Ir and 1 Si", 0.0], ["C to 1 Ir and 1 Si (×2)", 0.02], ["C to 1 Si; C to 2 Ir", 0.15]], "structure_Å": "C1 0.00 0.00 1.97; H2 0.16 -0.71 2.79; C3 -0.15 1.33 2.23; H4 -0.16 1.67 3.27; C5 -0.29 2.39 1.23; H6 -0.86 3.26 1.57; Si(s) -0.18 -0.47 0.19; Ir(s) -0.98 1.68 -0.73; Si(s) 1.13 2.84 0.09"}, "run_times": ["a search for a fragment's poses with the learned potential PET-MAD (102 atoms): 401 s on 16 vCPUs (AMD EPYC).", "relaxations with a learned potential, and not DFT (102 atoms): 17 s on one shared H100.", "rev-vdW-DF2 relaxation of a slab, 5 runs (96 to 102 atoms): 55 to 134 s each on 16 vCPUs (AMD EPYC, Intel Xeon).", "rev-vdW-DF2 single point on a slab, with a search for lower electronic states, 3 runs (96 to 102 atoms): 29 to 462 s each on 16 vCPUs (AMD EPYC, Intel Xeon).", "r²SCAN+rVV10 single point on a slab, with a search for lower electronic states, 2 runs (96 to 102 atoms): 116 to 153 s each on 16 vCPUs (AMD EPYC).", "optB88-vdW single point on a slab, with a search for lower electronic states, 2 runs (96 to 102 atoms): 31 to 44 s each on 16 vCPUs (AMD EPYC).", "RPBE single point on a slab, with a search for lower electronic states, 2 runs (96 to 102 atoms): 21 to 38 s each on 16 vCPUs (AMD EPYC).", "rev-vdW-DF2 force constants of an adsorbate by finite differences in the DFT code (102 atoms): 1,106 s on 16 vCPUs (AMD EPYC)."]}